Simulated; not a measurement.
{"material": "amorphous SiO₂/largely crystalline HfO₂ with an oxide layer of 75% Tb and 25% Sc", "family": "dipole layers between amorphous silica and largely crystalline hafnia", "design": {"dopant": "Sc", "codopant": "Tb", "share": 75}, "added_cations_1e14_per_cm2": {"Sc": 1.81, "Tb": 5.44}, "method": "Learned potentials made this structure. NEP89 quenched the two films, and PET-MAD relaxed them, and then, with every mass set to 25 u, melted the middle of the stack at 5000 K, held it at 3200 K for 4.5 ps, cooled it to 1400 K in 9 ps and then to 100 K, and relaxed it. r²SCAN in our DFT code at 500 eV (PAW, Γ point, dipole correction) then relaxed it for up to 12 steps, towards 0.12 eV/Å. Atoms tagged 0 stayed where the potentials put them, and those tagged 2 moved as one body. The undoped stacks' and crystalline oxides' values were calculated beforehand in our DFT code, with the same PAW files. A threshold shift is the vacuum step of a blank, which is the same stack with a layer of HfO₂, less this stack's. The learned potential is poor for open 4f shells, so it melted Y in place of Tb, and only the DFT relaxation tells the two apart. There Tb is trivalent, with its 4f electrons held in the core, so their levels are left out of the gap.", "check_against_measurements": "This method missed its check: for six elements, differences between mean shifts were 0.32 V off, where 0.25 was allowed and predicting no change gives 0.44. That supports a large change's direction, and not its size. The other quantities are unchecked. Measured with Sc alone, in other stacks: −0.05 V for a whole film of its oxide, with fixed charge taken out (Adachi et al., ECS Transactions 11(4), 157, 2007). No measured shift was compared for Tb.", "limits": "There is no silicon channel, gate metal or fixed charge, and the layer was put at the interface by hand. The potentials have no explicit long-range electrostatics. PET-MAD's energies favour large dipoles more than r²SCAN's do, so it probably exaggerates differences between layers. The slab's free faces can set its gap. The melt's height is fixed by an assumed volume for each oxide, which the added thickness mostly repeats.", "note": "This is one small glass. Its step scatters from glass to glass by 0.6 to 1.2 V, depending on the layer, so only the mean of many is a prediction. A state's shares are as our DFT code divides it among the atoms, and another division would give other shares.", "caution": "Some of these results are doubtful; see the notes after them.", "zero_of_the_shifts": "The blank only adds HfO₂ to HfO₂, which should shift nothing, yet its vacuum step lies 0.26 ± 0.05 V from that of the stack with no layer, for an unknown cause. So the zero of these shifts is unsure by about that much, and those from the blank were mostly more negative than the measured ones. This layer's mean shift is negative from the blank and positive from the stack with no layer, so the calculation doesn't show which way it moves a threshold.", "threshold_shift_of_all_cells_V": {"mean": -0.254, "standard_error": 0.078, "cells": 127, "mean_from_the_stack_with_no_layer": 0.014}, "r2SCAN": {"vacuum_step_hafnia_less_silica_eV": -2.291, "slab_gap_eV": 3.367, "highest_filled_state_shares": {"O": 0.93, "Si": 0.01, "Hf": 0.0, "Tb": 0.02, "Sc": 0.04}, "lowest_empty_state_shares": {"O": 0.39, "Si": 0.0, "Hf": 0.6, "Tb": 0.0, "Sc": 0.0}, "threshold_shift_V": 0.368, "largest_force_left_eV_per_angstrom": 0.087, "dopants": {"Sc": {"effective_coordination_number": 3.33, "oxygen_bond_angstrom": 1.988, "share_of_its_oxygens_on_Si": 0.75, "share_of_its_oxygens_on_Hf": 0.12}, "Tb": {"effective_coordination_number": 5.04, "oxygen_bond_angstrom": 2.25, "share_of_its_oxygens_on_Si": 0.52, "share_of_its_oxygens_on_Hf": 0.52}}, "Si_O_Si_bridges": 36, "oxygens_on_one_Si": 24, "O_O_bonds": 0}, "structure_from_the_learned_potentials": {"cell_angstrom": [10.5, 10.5, 29.0], "elements": "O O O O O Si O Si O O O O Si O Si O Si O Si O O O O Si O Si Si Si O Si O O O Si O Si Si O Si Si O O Si O O Si O Si O O O O O O O Si Si O O O O Si O O O O O O Si O O Si O O O O Hf O Hf Hf Hf Hf O O O O O O O Hf O O O O O O Hf O Hf Hf O O O O O O Hf O O O O Hf O Hf O O O Hf O Hf O O O O Hf O O O O O Hf Hf Hf O O Hf Hf O O Hf O Hf Hf Hf Tb Tb O O O O O Tb Tb O O Tb O Sc O O O O Tb Sc", "tags": "11101000101010011001111111101001000111111101001000110011101000000100001011211122222121222121112122121111212211212121222222112212221211111211211211111111111111111111", "positions_angstrom": [[0.15, 4.259, 12.192], [2.744, 7.569, 9.662], [4.55, 2.178, 14.568], [7.817, 4.798, 7.948], [3.914, 6.616, 11.649], [1.522, 1.25, 6.197], [5.402, 3.393, 7.691], [4.64, 0.647, 6.328], [6.694, 1.937, 13.222], [2.52, 8.545, 5.377], [4.39, 4.557, 9.729], [1.077, 5.396, 6.677], [4.634, 0.118, 9.392], [9.558, 6.74, 7.909], [8.636, 4.002, 6.791], [9.52, 0.985, 9.431], [2.96, 8.694, 15.965], [3.071, 0.876, 6.083], [10.462, 2.067, 8.55], [6.317, 7.913, 12.098], [0.587, 3.094, 9.697], [7.449, 6.559, 9.814], [6.235, 0.653, 15.722], [2.405, 6.813, 11.034], [0.511, 5.833, 18.124], [0.406, 4.42, 10.621], [8.055, 2.678, 12.723], [1.106, 8.886, 6.094], [1.661, 5.464, 10.547], [4.436, 5.568, 5.696], [0.708, 10.421, 5.634], [8.83, 3.05, 14.094], [4.964, 9.688, 5.694], [10.241, 6.297, 6.489], [1.336, 2.779, 5.591], [0.158, 8.589, 12.403], [5.716, 1.087, 14.228], [9.074, 1.732, 11.889], [6.99, 5.69, 15.524], [9.169, 0.396, 10.977], [3.687, 8.293, 14.624], [9.548, 5.198, 10.06], [2.011, 4.146, 6.224], [7.754, 10.104, 11.378], [1.316, 8.785, 7.721], [4.153, 4.334, 8.175], [1.605, 7.793, 16.425], [5.995, 3.208, 6.166], [0.04, 7.7, 5.711], [4.352, 5.691, 7.316], [10.367, 9.871, 11.393], [9.499, 7.503, 12.296], [7.597, 3.036, 6.061], [9.241, 5.176, 5.822], [5.394, 9.205, 9.731], [9.966, 2.486, 15.114], [6.888, 9.417, 12.626], [9.753, 3.099, 7.532], [7.713, 9.162, 13.984], [5.626, 4.54, 5.302], [3.855, 8.33, 7.616], [4.02, 8.399, 5.986], [4.667, 7.1, 5.25], [5.421, 1.825, 5.562], [1.115, 1.322, 7.742], [4.944, 1.262, 10.431], [2.792, 3.655, 7.577], [5.012, 0.698, 7.912], [2.661, 8.774, 8.638], [3.067, 4.83, 5.182], [6.061, 4.444, 16.096], [8.626, 5.834, 8.877], [3.931, 0.703, 18.186], [2.268, 10.159, 15.945], [2.222, 2.037, 23.817], [4.111, 7.351, 19.424], [0.323, 9.642, 15.778], [5.737, 5.629, 20.168], [7.472, 8.435, 23.39], [2.22, 5.849, 22.295], [0.471, 8.436, 23.393], [0.472, 3.184, 23.392], [7.472, 6.962, 22.002], [9.216, 0.408, 20.158], [0.471, 9.686, 21.808], [2.196, 5.676, 20.102], [0.472, 1.713, 22.002], [5.723, 7.29, 23.816], [0.472, 4.436, 21.81], [3.983, 4.484, 19.68], [9.219, 9.729, 23.763], [3.889, 8.293, 17.258], [9.331, 8.457, 16.605], [3.912, 5.418, 17.791], [9.22, 2.037, 23.816], [0.257, 2.642, 18.904], [3.972, 8.435, 23.393], [7.47, 1.712, 22.002], [0.371, 9.69, 19.694], [5.721, 5.848, 22.294], [5.49, 3.285, 19.237], [7.438, 5.959, 18.357], [5.912, 0.25, 20.056], [6.781, 5.784, 13.91], [2.221, 7.288, 23.818], [2.5, 3.158, 19.703], [5.72, 0.599, 22.292], [9.221, 7.288, 23.818], [1.776, 8.402, 19.285], [9.704, 0.882, 15.659], [3.969, 4.434, 21.811], [9.358, 1.687, 17.809], [7.471, 9.686, 21.806], [2.2, 1.681, 18.336], [3.969, 9.685, 21.809], [0.951, 2.662, 14.577], [2.219, 9.73, 23.766], [2.221, 0.6, 22.293], [0.472, 6.963, 22.003], [9.221, 0.6, 22.291], [5.721, 2.039, 23.817], [5.721, 4.48, 23.768], [2.945, 2.934, 16.985], [9.247, 5.191, 20.105], [7.471, 3.184, 23.393], [3.972, 1.712, 22.003], [7.837, 0.211, 17.882], [3.971, 6.961, 22.006], [7.469, 4.436, 21.809], [2.218, 4.479, 23.769], [7.348, 4.396, 19.669], [9.222, 5.849, 22.293], [2.399, 6.907, 18.199], [9.646, 3.171, 16.543], [3.146, 3.176, 12.188], [9.239, 6.747, 17.707], [7.645, 9.64, 19.642], [9.221, 4.478, 23.766], [0.49, 0.256, 17.926], [4.18, 3.756, 15.709], [5.722, 9.73, 23.766], [0.598, 4.418, 19.689], [5.537, 6.85, 18.126], [3.971, 3.184, 23.394], [4.71, 6.787, 13.684], [5.954, 1.491, 18.096], [3.029, 10.183, 9.315], [2.078, 0.393, 20.133], [1.545, 7.797, 11.978], [6.448, 8.592, 18.381], [8.514, 5.87, 16.028], [8.13, 6.007, 12.038], [3.906, 9.515, 19.55], [6.148, 7.058, 16.068], [7.894, 2.758, 18.69], [5.0, 3.127, 11.296], [9.264, 8.313, 19.301], [1.841, 3.868, 13.293], [0.356, 9.156, 13.914], [3.392, 5.021, 14.446], [5.559, 10.27, 13.22], [7.415, 3.87, 11.832], [7.252, 9.208, 16.051], [5.52, 7.421, 10.256]]}, "structure_after_r2SCAN": {"cell_angstrom": [10.5, 10.5, 29.0], "elements": "O O O O O Si O Si O O O O Si O Si O Si O Si O O O O Si O Si Si Si O Si O O O Si O Si Si O Si Si O O Si O O Si O Si O O O O O O O Si Si O O O O Si O O O O O O Si O O Si O O O O Hf O Hf Hf Hf Hf O O O O O O O Hf O O O O O O Hf O Hf Hf O O O O O O Hf O O O O Hf O Hf O O O Hf O Hf O O O O Hf O O O O O Hf Hf Hf O O Hf Hf O O Hf O Hf Hf Hf Tb Tb O O O O O Tb Tb O O Tb O Sc O O O O Tb Sc", "tags": "11101000101010011001111111101001000111111101001000110011101000000100001011211122222121222121112122121111212211212121222222112212221211111211211211111111111111111111", "positions_angstrom": [[0.152, 4.259, 12.162], [2.744, 7.505, 9.584], [4.692, 2.111, 14.518], [7.817, 4.798, 7.948], [4.003, 6.567, 11.542], [1.522, 1.25, 6.197], [5.402, 3.393, 7.691], [4.64, 0.647, 6.328], [6.75, 1.94, 13.078], [2.52, 8.545, 5.377], [4.42, 4.572, 9.72], [1.077, 5.396, 6.677], [4.653, 0.094, 9.385], [9.558, 6.74, 7.909], [8.636, 4.002, 6.791], [9.517, 0.966, 9.373], [3.17, 8.669, 15.778], [3.071, 0.876, 6.083], [10.462, 2.067, 8.55], [6.375, 7.844, 12.003], [0.602, 3.061, 9.704], [7.477, 6.547, 9.812], [6.429, 0.553, 15.55], [2.482, 6.752, 10.963], [0.74, 5.658, 17.826], [0.431, 4.399, 10.594], [8.16, 2.61, 12.606], [1.106, 8.886, 6.094], [1.728, 5.391, 10.538], [4.436, 5.568, 5.696], [0.708, 10.421, 5.634], [8.883, 2.986, 14.009], [4.964, 9.688, 5.694], [10.241, 6.297, 6.489], [1.336, 2.779, 5.591], [0.278, 8.547, 12.273], [5.84, 1.036, 14.095], [9.174, 1.581, 11.88], [7.171, 5.542, 15.315], [9.239, 0.308, 10.88], [3.946, 8.348, 14.447], [9.601, 5.194, 10.011], [2.011, 4.146, 6.224], [7.822, 10.01, 11.218], [1.316, 8.785, 7.721], [4.153, 4.334, 8.175], [1.826, 7.717, 16.156], [5.995, 3.208, 6.166], [0.04, 7.7, 5.711], [4.352, 5.691, 7.316], [10.458, 9.785, 11.23], [9.64, 7.448, 12.21], [7.597, 3.036, 6.061], [9.241, 5.176, 5.822], [5.421, 9.181, 9.698], [10.045, 2.44, 15.002], [6.972, 9.343, 12.472], [9.753, 3.099, 7.532], [7.859, 9.079, 13.787], [5.626, 4.54, 5.302], [3.855, 8.33, 7.616], [4.02, 8.399, 5.986], [4.667, 7.1, 5.25], [5.421, 1.825, 5.562], [1.115, 1.322, 7.742], [4.969, 1.225, 10.44], [2.792, 3.655, 7.577], [5.012, 0.698, 7.912], [2.661, 8.774, 8.638], [3.067, 4.83, 5.182], [6.276, 4.328, 15.966], [8.626, 5.834, 8.877], [4.162, 0.524, 17.952], [2.46, 10.122, 15.817], [2.475, 1.829, 23.552], [4.299, 7.068, 19.143], [0.513, 9.585, 15.612], [5.985, 5.456, 19.919], [7.725, 8.227, 23.124], [2.473, 5.641, 22.029], [0.725, 8.228, 23.127], [0.725, 2.976, 23.127], [7.725, 6.754, 21.736], [9.46, 0.215, 19.904], [0.724, 9.478, 21.542], [2.414, 5.49, 19.832], [0.725, 1.505, 21.737], [5.976, 7.082, 23.551], [0.725, 4.228, 21.544], [4.195, 4.33, 19.413], [9.473, 9.521, 23.498], [4.08, 8.184, 17.059], [9.545, 8.331, 16.368], [4.115, 5.233, 17.458], [9.474, 1.829, 23.55], [0.512, 2.448, 18.687], [4.225, 8.227, 23.128], [7.724, 1.504, 21.736], [0.606, 9.472, 19.449], [5.974, 5.64, 22.029], [5.712, 3.209, 18.841], [7.706, 5.806, 18.106], [6.147, 0.091, 19.826], [6.87, 5.615, 13.724], [2.474, 7.08, 23.553], [2.757, 2.972, 19.483], [5.974, 0.391, 22.026], [9.474, 7.08, 23.552], [1.998, 8.183, 19.041], [9.866, 0.813, 15.51], [4.222, 4.226, 21.546], [9.556, 1.51, 17.665], [7.724, 9.478, 21.541], [2.425, 1.48, 18.108], [4.223, 9.477, 21.543], [1.027, 2.685, 14.496], [2.472, 9.522, 23.501], [2.474, 0.392, 22.027], [0.725, 6.755, 21.738], [9.475, 0.392, 22.026], [5.974, 1.831, 23.551], [5.974, 4.272, 23.503], [3.061, 2.811, 16.805], [9.499, 5.017, 19.855], [7.724, 2.976, 23.127], [4.225, 1.504, 21.738], [8.041, 0.017, 17.656], [4.224, 6.753, 21.74], [7.722, 4.228, 21.544], [2.472, 4.271, 23.504], [7.597, 4.236, 19.413], [9.475, 5.641, 22.028], [2.609, 6.74, 17.89], [9.69, 3.072, 16.454], [3.216, 3.215, 12.153], [9.484, 6.604, 17.422], [7.863, 9.465, 19.397], [9.474, 4.27, 23.5], [0.678, 0.064, 17.714], [4.32, 3.734, 15.632], [5.975, 9.522, 23.5], [0.837, 4.244, 19.412], [5.778, 6.642, 17.882], [4.225, 2.976, 23.128], [4.849, 6.717, 13.552], [6.163, 1.34, 17.808], [3.045, 10.159, 9.347], [2.321, 0.179, 19.88], [1.679, 7.752, 11.932], [6.59, 8.406, 18.235], [8.713, 5.772, 15.735], [8.252, 5.937, 11.942], [4.178, 9.291, 19.282], [6.34, 6.929, 15.853], [8.116, 2.513, 18.621], [5.096, 3.117, 11.256], [9.48, 8.13, 19.045], [1.9, 3.912, 13.229], [0.505, 9.179, 13.746], [3.518, 5.0, 14.385], [5.691, 10.228, 13.086], [7.587, 3.782, 11.662], [7.438, 9.076, 15.843], [5.54, 7.376, 10.163]]}, "notes_on_the_results": {"known_limit": "Where our DFT code holds a lanthanide's 4f shell in the core, it uses pslibrary's PAW files with an added f projector. That projector was set by agreement with VASP, so a repeat in VASP isn't wholly independent. "}, "run_times": ["melt and quench of 2 cells with the learned potential PET-MAD, 64 runs (164 atoms): 1,965 to 4,419 s each on 4 vCPUs (AMD EPYC, Intel Xeon).", "r²SCAN relaxation in our DFT code, 128 runs (164 atoms): 109 to 863 s each on 16 vCPUs (AMD EPYC, Intel Xeon).", "HSE06 single point in our DFT code, 4 runs (164 atoms): 542 to 845 s each on 16 vCPUs (AMD EPYC, Intel Xeon)."]}